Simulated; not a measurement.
{"formula": "CuSO4·H2O", "space_group": "P-1", "property": "a calculation that gave no result", "of": {"calculation": "magnetocrystalline anisotropy", "settings": {"functional": "r2SCAN", "self-consistent": false}}, "method": {"name": "magnetocrystalline anisotropy, for the crystal as relaxed in r²SCAN+U (U = 3 eV on Cu)", "program": "dft"}, "notes": ["The remaining notes are on the crystal's structure and ground state.", "In our tests on ten oxides and oxychlorides of divalent Cu, the gap in r²SCAN with a U missed measured ones by 0.4 eV on average, and was from 1.0 too narrow to 0.4 too wide.", "r²SCAN+U can choose the wrong magnetic order, or give one to a crystal that really has none."], "structure": {"cell": {"a": 5.031, "b": 5.168, "c": 7.593, "alpha": 108.06, "beta": 108.15, "gamma": 92.92}, "sites": [["Cu", "1a", 0, 0, 0], ["Cu", "1h", 0.5, 0.5, 0.5], ["H", "2i", 0.0313, 0.565, 0.6931], ["H", "2i", 0.1525, 0.5859, 0.2199], ["S", "2i", 0.3965, 0.0676, 0.7504], ["O", "2i", 0.1387, 0.4328, 0.2702], ["O", "2i", 0.2639, 0.1637, 0.9022], ["O", "2i", 0.2967, 0.1864, 0.5961], ["O", "2i", 0.2882, 0.8417, 0.1544], ["O", "2i", 0.3352, 0.7596, 0.671]], "relaxed_in": "r²SCAN+U (U = 3 eV on Cu)", "starting_structure": "a measured one from the Crystallography Open Database"}, "ground_state": {"method": "r²SCAN+U", "program": "dft", "energy_above_hull_meV_per_atom": 0, "magnetic_order": "antiferromagnetic"}, "notes_on_the_results": {"notes": ["The anisotropy is not settled, since second variation couldn't be solved, and self-consistent runs alone aren't made for an order of so low a symmetry. The finest k-mesh has 30 points, with a smearing of 0.05 eV."]}, "run_times": {"this_calculation": ["r²SCAN single point with force-theorem magnetic anisotropy, stopped by an error (36 atoms, 30 k-points, spin-polarised): 55 s on 16 vCPUs (AMD EPYC).", "r²SCAN single point (36 atoms, 30 k-points, spin-polarised): 30 s on 16 vCPUs (AMD EPYC).", "pymatgen, Ewald sums of magnetic dipoles: 1 s on 4 vCPUs (Intel Xeon).", "Together these used 23 vCPU-minutes."]}}